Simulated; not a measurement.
{"material": "amorphous SiO₂/largely crystalline HfO₂ with an oxide layer of Mg, at 3.6×10¹⁴ cations/cm²", "family": "thinner and thicker dipole layers between amorphous silica and largely crystalline hafnia", "design": {"dopant": "Mg", "codopant": null, "share": 50, "cations": 4}, "added_cations_1e14_per_cm2": {"Mg": 3.63}, "method": "Learned potentials made this structure. NEP89 quenched the two films, and PET-MAD relaxed them, and then, with every mass set to 25 u, melted the middle of the stack at 5000 K, held it at 3200 K for 4.5 ps, cooled it to 1400 K in 9 ps and then to 100 K, and relaxed it. r²SCAN at 500 eV (PAW, Γ point, dipole correction) then relaxed it for up to 12 steps, towards 0.12 eV/Å. Atoms tagged 0 stayed where the potentials put them, and those tagged 2 moved as one body. The undoped stacks' and crystalline oxides' values were calculated beforehand in the DFT code, with the same PAW files. A threshold shift is the vacuum step of a blank, which is the same stack with a layer of HfO₂, less this stack's. The blank's layer has as many cations as this one. What HSE06 adds to the blank is taken from a blank with eight. No cell was tested for whether bonds still join the silica to the hafnia.", "check_against_measurements": "At this dose the method failed its check. With La, Al and Y, mean shifts from the blank were 0.165 V off, where predicting no shift gives 0.166, though the three came out in the measured order. From the stack with no layer, which wasn't the check's zero, they were 0.05 V off. The measured values were interpolated or scaled from other doses, and the other elements and quantities are unchecked at this one. Measured with Mg alone, in other stacks: −0.2 V (Ritzenthaler et al., ICICDT 2015) and −0.5 V (Sato et al., VLSI Symposium 2008), both at unknown doses.", "limits": "There is no silicon channel, gate metal or fixed charge, and the layer was put at the interface by hand. The potentials have no explicit long-range electrostatics. PET-MAD's energies favour large dipoles more than r²SCAN's do, so it probably exaggerates differences between layers. The slab's free faces can set its gap. The melt's height is fixed by an assumed volume for each oxide, which the added thickness mostly repeats.", "note": "This is one small glass. Its step scatters from glass to glass by 0.6 to 1.2 V, depending on the layer, so only the mean of many is a prediction. A state's shares are as the DFT code divides it among the atoms, and another division would give other shares.", "zero_of_the_shifts": "The blank only adds HfO₂ to HfO₂, which should shift nothing, yet its vacuum step lies 0.21 ± 0.05 V from that of the stack with no layer, for an unknown cause. So the zero of these shifts is unsure by about that much, and those from the blank were mostly more negative than the measured ones.", "threshold_shift_of_all_cells_V": {"mean": -0.235, "standard_error": 0.078, "cells": 127, "mean_from_the_stack_with_no_layer": -0.021}, "r2SCAN": {"vacuum_step_hafnia_less_silica_eV": -1.687, "slab_gap_eV": 3.406, "highest_filled_state_shares": {"Si": 0.03, "O": 0.95, "Hf": 0.0, "Mg": 0.02}, "lowest_empty_state_shares": {"Si": 0.0, "O": 0.39, "Hf": 0.61, "Mg": 0.0}, "threshold_shift_V": 0.031, "largest_force_left_eV_per_angstrom": 1.745, "dopants": {"Mg": {"effective_coordination_number": 3.95, "oxygen_bond_angstrom": 2.029, "share_of_its_oxygens_on_Si": 0.62, "share_of_its_oxygens_on_Hf": 0.56}}, "Si_O_Si_bridges": 43, "oxygens_on_one_Si": 10, "O_O_bonds": 0}, "structure_from_the_learned_potentials": {"cell_angstrom": [10.5, 10.5, 27.0], "elements": "Si O O Si O O Si O O O O O O O O O O O Si Si O Si O O O O Si Si O O Si O O Si Si O Si O Si Si O O O O Si Si O O O O O O O Si Si O O O Si Si Si O O Si O O O Si O O O Si O O O O Hf O O O O Hf O O O O Hf O O O O O O Hf O Hf O O Hf O O O O Hf Hf Hf Hf Hf O Hf Hf Hf Hf O Hf Hf Hf O Hf O O O O Hf O Hf O O O O O O O O O O Hf O O Hf O Hf O O Mg Mg O Mg O O Mg O", "tags": "00100110100011011001000010011011101100100111100001101101110010010111010111121121111211222212122221221222112121112122112211122111221212221122211211111111", "positions_angstrom": [[9.808, 4.388, 6.088], [6.827, 3.411, 7.882], [9.777, 7.236, 11.831], [0.954, 9.727, 6.536], [6.502, 7.398, 5.54], [4.5, 6.508, 10.249], [2.905, 4.432, 9.122], [2.878, 5.903, 8.444], [8.22, 7.64, 9.883], [0.759, 0.532, 5.55], [5.803, 4.938, 6.092], [9.678, 7.114, 7.544], [6.73, 5.621, 12.852], [4.545, 2.138, 12.563], [9.866, 4.404, 7.703], [3.412, 8.547, 9.158], [9.025, 1.682, 11.95], [4.779, 7.23, 7.377], [6.358, 0.833, 6.524], [8.425, 0.331, 12.512], [8.28, 4.0, 5.694], [10.03, 7.358, 5.981], [0.396, 3.266, 5.596], [7.738, 0.859, 7.423], [6.429, 4.544, 10.266], [0.888, 8.255, 5.855], [6.811, 3.658, 6.286], [8.413, 8.069, 11.411], [4.461, 9.856, 11.249], [4.859, 0.7, 7.24], [0.039, 4.168, 9.097], [2.827, 6.784, 12.4], [5.247, 3.453, 14.807], [3.263, 0.778, 7.674], [5.858, 3.418, 9.214], [2.785, 4.608, 10.771], [3.914, 7.117, 8.72], [10.159, 9.804, 7.558], [5.952, 1.868, 11.771], [6.037, 6.415, 6.735], [4.265, 3.652, 8.701], [2.906, 7.84, 17.788], [5.886, 2.039, 10.143], [1.547, 3.663, 8.788], [3.722, 5.792, 11.497], [0.844, 1.93, 6.401], [7.196, 6.24, 7.894], [6.655, 10.052, 5.543], [10.175, 5.834, 5.414], [0.61, 5.177, 12.729], [0.164, 5.49, 10.058], [2.39, 1.992, 6.964], [1.802, 9.57, 10.97], [4.3, 3.484, 13.519], [7.415, 8.677, 5.937], [9.014, 9.582, 11.572], [9.557, 3.164, 9.853], [3.211, 0.671, 9.287], [9.21, 0.554, 8.07], [8.287, 7.394, 8.312], [9.994, 1.832, 10.649], [6.299, 2.237, 5.679], [8.869, 8.301, 5.293], [3.206, 9.799, 10.254], [10.222, 1.77, 7.6], [8.717, 4.839, 11.621], [7.183, 8.038, 12.404], [7.14, 4.547, 11.75], [7.6, 8.695, 7.579], [9.372, 0.642, 9.67], [2.43, 9.941, 7.204], [10.086, 5.635, 11.564], [6.245, 0.097, 18.057], [8.14, 8.067, 15.435], [5.868, 8.005, 17.485], [6.249, 8.935, 21.696], [6.444, 4.196, 16.245], [4.484, 4.788, 12.533], [2.75, 8.937, 21.698], [0.424, 8.372, 13.939], [1.028, 0.088, 15.909], [9.706, 9.345, 15.444], [6.887, 3.066, 12.345], [4.495, 6.532, 19.694], [0.981, 5.584, 15.641], [0.506, 8.229, 16.694], [4.493, 2.534, 21.27], [9.747, 6.496, 21.655], [0.997, 9.256, 19.885], [2.747, 3.683, 21.707], [2.628, 0.059, 18.061], [6.244, 1.241, 21.641], [8.021, 5.26, 15.319], [2.747, 10.372, 20.164], [0.989, 1.286, 19.685], [6.249, 10.372, 20.168], [4.493, 1.281, 19.684], [2.908, 7.693, 15.136], [9.748, 10.376, 20.171], [9.749, 8.939, 21.702], [10.002, 5.414, 17.942], [4.498, 9.254, 19.879], [7.997, 1.285, 19.688], [4.499, 7.788, 21.274], [1.058, 1.389, 17.461], [7.857, 1.378, 17.619], [0.994, 2.534, 21.275], [4.606, 6.534, 17.525], [6.242, 3.683, 21.697], [1.221, 6.599, 17.607], [9.687, 4.525, 16.25], [1.611, 6.786, 14.001], [8.0, 7.788, 21.275], [5.978, 2.414, 17.176], [6.245, 5.123, 20.174], [2.746, 5.123, 20.18], [6.85, 6.84, 14.371], [0.947, 2.047, 11.239], [0.998, 7.79, 21.28], [9.745, 1.244, 21.645], [5.714, 8.567, 14.445], [0.473, 2.991, 16.358], [4.382, 10.266, 16.152], [9.747, 5.126, 20.181], [8.0, 6.534, 19.692], [2.536, 9.216, 16.376], [8.292, 3.19, 16.818], [9.75, 0.602, 18.015], [7.998, 4.008, 19.888], [8.001, 9.257, 19.882], [2.791, 5.271, 17.767], [2.747, 6.495, 21.651], [5.982, 5.086, 18.005], [2.743, 1.241, 21.636], [0.996, 4.01, 19.893], [6.25, 6.492, 21.645], [6.313, 9.346, 16.211], [9.09, 10.473, 13.9], [4.492, 4.005, 19.882], [7.995, 2.537, 21.274], [9.744, 3.685, 21.707], [4.416, 1.248, 17.578], [2.913, 2.421, 17.084], [0.993, 6.537, 19.697], [0.454, 9.105, 12.086], [2.272, 3.878, 15.962], [6.76, 0.481, 12.348], [1.69, 3.483, 12.232], [2.73, 3.554, 13.978], [8.012, 0.01, 16.187], [5.585, 9.232, 12.577], [5.455, 5.995, 15.655]]}, "structure_after_r2SCAN": {"cell_angstrom": [10.5, 10.5, 27.0], "elements": "Si O O Si O O Si O O O O O O O O O O O Si Si O Si O O O O Si Si O O Si O O Si Si O Si O Si Si O O O O Si Si O O O O O O O Si Si O O O Si Si Si O O Si O O O Si O O O Si O O O O Hf O O O O Hf O O O O Hf O O O O O O Hf O Hf O O Hf O O O O Hf Hf Hf Hf Hf O Hf Hf Hf Hf O Hf Hf Hf O Hf O O O O Hf O Hf O O O O O O O O O O Hf O O Hf O Hf O O Mg Mg O Mg O O Mg O", "tags": "00100110100011011001000010011011101100100111100001101101110010010111010111121121111211222212122221221222112121112122112211122111221212221122211211111111", "positions_angstrom": [[9.808, 4.388, 6.088], [6.827, 3.411, 7.882], [9.709, 7.113, 12.052], [0.954, 9.727, 6.536], [6.502, 7.398, 5.54], [4.528, 6.461, 10.202], [2.911, 4.434, 9.099], [2.878, 5.903, 8.444], [8.386, 7.665, 9.891], [0.759, 0.532, 5.55], [5.803, 4.938, 6.092], [9.678, 7.114, 7.544], [6.633, 5.804, 12.524], [4.417, 2.027, 12.448], [9.866, 4.404, 7.703], [3.509, 8.583, 9.157], [8.831, 1.725, 11.886], [4.779, 7.23, 7.377], [6.358, 0.833, 6.524], [8.386, 0.328, 12.494], [8.28, 4.0, 5.694], [10.03, 7.358, 5.981], [0.396, 3.266, 5.596], [7.738, 0.859, 7.423], [6.473, 4.515, 10.19], [0.888, 8.255, 5.855], [6.811, 3.658, 6.286], [8.582, 8.125, 11.428], [4.551, 10.077, 11.087], [4.859, 0.7, 7.24], [0.05, 4.217, 9.092], [2.948, 6.77, 12.343], [5.077, 3.272, 14.707], [3.263, 0.778, 7.674], [5.854, 3.391, 9.192], [2.762, 4.584, 10.738], [3.914, 7.117, 8.72], [10.159, 9.804, 7.558], [5.873, 1.804, 11.719], [6.037, 6.415, 6.735], [4.265, 3.652, 8.701], [2.502, 7.932, 17.524], [5.888, 2.012, 10.096], [1.542, 3.683, 8.775], [3.762, 5.724, 11.45], [0.844, 1.93, 6.401], [7.196, 6.24, 7.894], [6.655, 10.052, 5.543], [10.175, 5.834, 5.414], [0.652, 5.094, 12.608], [0.026, 5.54, 10.041], [2.39, 1.992, 6.964], [1.94, 9.443, 11.041], [4.183, 3.372, 13.398], [7.415, 8.677, 5.937], [9.172, 9.637, 11.608], [9.715, 3.148, 9.919], [3.103, 0.715, 9.276], [9.21, 0.554, 8.07], [8.287, 7.394, 8.312], [9.898, 1.77, 10.684], [6.299, 2.237, 5.679], [8.869, 8.301, 5.293], [3.234, 9.834, 10.225], [10.222, 1.77, 7.6], [8.712, 4.646, 11.748], [7.259, 8.208, 12.316], [7.091, 4.52, 11.701], [7.6, 8.695, 7.579], [9.311, 0.635, 9.662], [2.43, 9.941, 7.204], [10.004, 5.569, 11.582], [5.866, 0.103, 17.661], [7.824, 8.289, 15.321], [5.441, 8.056, 17.106], [5.871, 8.907, 21.289], [6.193, 4.278, 16.005], [4.48, 4.67, 12.453], [2.372, 8.91, 21.291], [0.949, 8.674, 13.958], [0.762, 0.225, 15.582], [9.289, 9.692, 15.634], [6.699, 3.083, 12.345], [4.117, 6.504, 19.286], [0.64, 5.674, 15.313], [0.141, 8.357, 16.474], [4.116, 2.506, 20.863], [9.369, 6.468, 21.248], [0.619, 9.229, 19.478], [2.369, 3.655, 21.3], [2.304, 0.072, 17.657], [5.867, 1.214, 21.234], [7.783, 5.359, 15.039], [2.37, 10.344, 19.757], [0.611, 1.259, 19.278], [5.871, 10.345, 19.761], [4.115, 1.254, 19.277], [2.773, 7.34, 15.2], [9.37, 10.348, 19.764], [9.371, 8.912, 21.295], [9.66, 5.411, 17.581], [4.12, 9.227, 19.472], [7.62, 1.258, 19.281], [4.121, 7.76, 20.867], [0.789, 1.455, 17.119], [7.413, 1.487, 17.247], [0.617, 2.506, 20.868], [4.164, 6.609, 17.038], [5.864, 3.655, 21.29], [0.889, 6.668, 17.245], [9.432, 4.564, 15.875], [1.552, 6.837, 13.748], [7.622, 7.761, 20.868], [5.652, 2.547, 17.111], [5.867, 5.095, 19.767], [2.368, 5.096, 19.773], [6.702, 6.909, 14.141], [0.806, 1.738, 11.425], [0.62, 7.763, 20.873], [9.367, 1.216, 21.238], [5.384, 8.505, 14.105], [0.207, 3.033, 16.018], [3.996, 10.306, 15.724], [9.369, 5.098, 19.774], [7.622, 6.507, 19.286], [2.156, 9.206, 15.953], [8.004, 3.214, 16.43], [9.36, 0.416, 17.412], [7.62, 3.981, 19.48], [7.623, 9.229, 19.475], [2.412, 5.279, 17.43], [2.37, 6.468, 21.244], [5.578, 5.19, 17.652], [2.365, 1.213, 21.228], [0.618, 3.982, 19.486], [5.872, 6.465, 21.238], [5.921, 9.402, 15.847], [9.22, 10.562, 13.819], [4.115, 3.978, 19.475], [7.617, 2.509, 20.868], [9.367, 3.658, 21.3], [4.082, 1.265, 17.189], [2.587, 2.485, 16.839], [0.615, 6.509, 19.29], [0.742, 10.1, 12.512], [2.002, 3.971, 15.736], [6.727, 0.465, 12.37], [1.593, 3.377, 12.146], [2.614, 3.483, 13.832], [7.438, 0.31, 15.665], [5.59, 9.215, 12.318], [5.24, 5.976, 15.266]]}, "run_times": ["melt and quench of 2 cells with the learned potential PET-MAD, 64 runs (152 atoms): 2,771 to 5,399 s each on 4 vCPUs (AMD EPYC, Intel Xeon).", "r²SCAN relaxation, 128 runs (152 atoms): 72 to 537 s each on 16 vCPUs (AMD EPYC, Intel Xeon).", "HSE06 single point, 4 runs (152 atoms): 340 to 747 s each on 16 vCPUs (AMD EPYC, Intel Xeon)."]}